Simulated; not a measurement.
{"formula": "W2MoAl", "space_group": "P4_2/mmc", "property": "relaxed structure and formation energy", "method": {"name": "r²SCAN", "program": "our DFT code", "known_error": "On alloys and other crystals with few anions or none in our tests, it missed measured formation enthalpies by 0.05 eV per atom and volumes by 1.5% on average. Its competing phases and elements may have used any of our builds. Put on one zero, their energies agreed within 0.13 meV per atom in nine of ten, but about one magnetic run in fifty ended in another state."}, "notes": ["A learned potential took the relaxation's first steps, and DFT finished it. No distortion of lower symmetry was looked for, except any that an order of spins or orbitals brings, so the crystal may be unstable against one.", "The values with spin–orbit coupling rest on a further run, with no atom moved. All the others leave it out. In our tests on six compounds, our DFT code and VASP differed by 0.01 eV per atom on average in the coupling's effect on the formation energy.", "The hull is built from a list of measured and predicted phases of these elements, in the same method. Most of those were relaxed by a learned potential and then loosely by DFT, which in a few left the potential's cell as it was.", "In our tests the cohesive energies of 22 transition metals missed by 0.4 eV per atom on average, and a compound carries its elements' errors in proportion.", "The states at the Fermi level are averaged over about 0.1 eV.", "The formation energy is relative to bcc W, bcc Mo and fcc Al."], "values": {"formation_energy_eV_per_atom": -0.14, "energy_above_hull_meV_per_atom": 19, "cohesive_energy_eV_per_atom": 6.43, "band_gap_eV": 0.0, "states_at_fermi_level_per_eV_per_atom": 0.4, "unenhanced_sommerfeld_coefficient_mJ_per_K2_per_mol_of_atoms": 0.94, "density_g_per_cm3": 13.32, "volume_Å3_per_atom": 15.29, "magnetic_order": "none", "formation_energy_with_spin_orbit_eV_per_atom": -0.124, "band_gap_with_spin_orbit_eV": 0.0, "states_at_fermi_level_with_spin_orbit_per_eV_per_atom": 0.4, "dimensions_of_bonding": 3, "is_polar": false, "nearest_neighbours_Å": {"Mo–Mo": 2.46, "W–W": 2.49, "W–Al": 2.76}, "neighbours": {"W": "6 W (1 at 2.49, 1 at 2.50 and 4 at 3.02 Å), 4 Al (2 at 2.76 and 2 at 2.79 Å) and 4 Mo at 3.05 Å", "Mo": "2 Mo at 2.46 Å (180° apart), 4 Al at 2.78 Å and 8 W at 3.05 Å", "Al": "8 W (4 at 2.76 and 4 at 2.79 Å) and 4 Mo at 2.78 Å [icosahedron]"}, "lowest_mixture_of_other_formulas": [{"formula": "W", "share_of_atoms": 0.5}, {"formula": "Mo3Al8", "space_group": "C2/m", "share_of_atoms": 0.262, "formation_energy_eV_per_atom": -0.372, "structure_is_from": "the Materials Project"}, {"formula": "Mo3Al", "space_group": "Pm-3n", "share_of_atoms": 0.238, "formation_energy_eV_per_atom": -0.257, "structure_is_from": "the Materials Project"}], "energy_above_that_mixture_meV_per_atom": 19}, "structure": {"cell": {"a": 4.987, "c": 4.917}, "sites": [["W", "4j", 0.2495, 0, 0], ["Mo", "2f", 0.5, 0.5, 0.25], ["Al", "2c", 0, 0.5, 0]], "relaxed_in": "r²SCAN", "before_relaxation": {"source": "a calculated one from the Open Quantum Materials Database", "space_group": "P4_2/mmc", "cell": {"a": 5.016, "c": 4.952}, "sites": [["W", "4j", 0.2497, 0, 0], ["Mo", "2f", 0.5, 0.5, 0.25], ["Al", "2c", 0, 0.5, 0]]}}, "notes_on_the_results": {"notes": ["Another structure of this formula, one from OQMD in space group Ama2, lies 2 meV per atom below the crystal, which counts as a tie, and has nearly the same volume.", "No lower state came from starting with parallel or opposed spins."]}, "run_times": {"relaxation_and_ground_state": ["The learned potential PET-MAD, first guess at the structure, which DFT may not use (8 atoms): 11 s on 4 vCPUs (AMD EPYC).", "Our DFT code, r²SCAN single point, 10 runs: from 6 s (8 atoms, 5×5×5 k-mesh, spin-polarised) to 22 s (16 atoms, 128 k-points, spin-polarised, light settings) on 4 vCPUs (AMD EPYC), summing to 1.9 min.", "Our DFT code, r²SCAN single point, 2 runs (16 atoms, spin-polarised, light settings): 9 s (5×5×5 k-mesh) and 10 s (128 k-points) on 16 vCPUs (AMD EPYC).", "Our DFT code, r²SCAN relaxation (8 atoms, 320 k-points, 5 steps): 12 s on 4 vCPUs (AMD EPYC).", "Our DFT code, r²SCAN relaxation (8 atoms, 686 k-points, 4 steps): 9 s on 16 vCPUs (AMD EPYC).", "Our DFT code, r²SCAN single point with band energies (8 atoms, 360 k-points, bands at 186 k-points): 15 s on 4 vCPUs (AMD EPYC).", "Our DFT code, r²SCAN single point with density of states (8 atoms, 128 k-points, 1,024-point k-mesh for the density of states): 14 s on 4 vCPUs (AMD EPYC).", "Our DFT code, r²SCAN+SOC single point with density of states (8 atoms, 128 k-points, 1,024-point k-mesh for the density of states): 12 s on 16 vCPUs (AMD EPYC).", "Together these used 22 vCPU-minutes."]}}